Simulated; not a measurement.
{"material": "amorphous SiO₂/largely crystalline HfO₂ with an oxide layer of 75% Be and 25% Ce", "family": "dipole layers between amorphous silica and largely crystalline hafnia", "design": {"dopant": "Be", "codopant": "Ce", "share": 25}, "added_cations_1e14_per_cm2": {"Be": 5.44, "Ce": 1.81}, "method": "Learned potentials made this structure. NEP89 quenched the two films, and PET-MAD relaxed them, and then, with every mass set to 25 u, melted the middle of the stack at 5000 K, held it at 3200 K for 4.5 ps, cooled it to 1400 K in 9 ps and then to 100 K, and relaxed it. r²SCAN at 500 eV (PAW, Γ point, dipole correction) then relaxed it for up to 12 steps, towards 0.12 eV/Å. Atoms tagged 0 stayed where the potentials put them, and those tagged 2 moved as one body. The undoped stacks' and crystalline oxides' values were calculated beforehand in the DFT code, with the same PAW files. A threshold shift is the vacuum step of a blank, which is the same stack with a layer of HfO₂, less this stack's.", "check_against_measurements": "This method missed its check: for six elements, differences between mean shifts were 0.32 V off, where 0.25 was allowed and predicting no change gives 0.44. That supports a large change's direction, and not its size. The other quantities are unchecked. No measured shift was compared for Be. No measured shift was compared for Ce.", "limits": "There is no silicon channel, gate metal or fixed charge, and the layer was put at the interface by hand. The potentials have no explicit long-range electrostatics. PET-MAD's energies favour large dipoles more than r²SCAN's do, so it probably exaggerates differences between layers. The slab's free faces can set its gap. The melt's height is fixed by an assumed volume for each oxide, which the added thickness mostly repeats.", "note": "This is one small glass. Its step scatters from glass to glass by 0.6 to 1.2 V, depending on the layer, so only the mean of many is a prediction. A state's shares are as the DFT code divides it among the atoms, and another division would give other shares.", "zero_of_the_shifts": "The blank only adds HfO₂ to HfO₂, which should shift nothing, yet its vacuum step lies 0.26 ± 0.05 V from that of the stack with no layer, for an unknown cause. So the zero of these shifts is unsure by about that much, and those from the blank were mostly more negative than the measured ones. This layer's mean shift is negative from the blank and positive from the stack with no layer, so the calculation doesn't show which way it moves a threshold.", "threshold_shift_of_all_cells_V": {"mean": -0.1, "standard_error": 0.067, "cells": 124, "mean_from_the_stack_with_no_layer": 0.153}, "r2SCAN": {"vacuum_step_hafnia_less_silica_eV": -1.207, "slab_gap_eV": 0.914, "highest_filled_state_shares": {"O": 0.95, "Si": 0.0, "Hf": 0.05, "Be": 0.0, "Ce": 0.0}, "lowest_empty_state_shares": {"O": 0.03, "Si": 0.0, "Hf": 0.0, "Be": 0.0, "Ce": 0.97}, "threshold_shift_V": -0.381, "largest_force_left_eV_per_angstrom": 0.065, "dopants": {"Be": {"effective_coordination_number": 2.91, "oxygen_bond_angstrom": 1.54, "share_of_its_oxygens_on_Si": 0.59, "share_of_its_oxygens_on_Hf": 0.47}, "Ce": {"effective_coordination_number": 3.86, "oxygen_bond_angstrom": 2.17, "share_of_its_oxygens_on_Si": 0.56, "share_of_its_oxygens_on_Hf": 0.44}}, "Si_O_Si_bridges": 40, "oxygens_on_one_Si": 16, "O_O_bonds": 0}, "structure_from_the_learned_potentials": {"cell_angstrom": [10.5, 10.5, 28.0], "elements": "O Si O O Si O O O O O O O Si Si O O Si Si O O Si O O O O O O Si Si O Si Si O Si Si Si O Si O O O Si Si O O O O O Si Si O O Si Si O O O O O O Si O O O O Si O O O O Si O O O O Hf O O Hf O O O O O O O Hf O O O O O O Hf O O O O Hf O O O Hf Hf O O Hf Hf O O O O O O O O Hf O Hf O Hf Hf O Hf O Hf O Hf O Hf Hf O Hf O O Hf O Hf Hf O O Hf O Hf O O O Be O Be Be O O Ce O Be O Be Ce O Be O", "tags": "111010100010011100000100100111111011000101011111000100100001010010110010122222112211112221212122112212111122211111121222122221212111212122211211111111111111111111", "positions_angstrom": [[2.308, 5.267, 10.107], [4.509, 6.618, 15.839], [10.409, 1.604, 10.503], [10.174, 3.996, 5.179], [4.77, 2.156, 11.243], [6.128, 1.006, 5.656], [5.723, 1.431, 10.174], [4.032, 7.667, 8.28], [0.287, 7.834, 7.494], [8.171, 8.088, 7.844], [4.382, 9.493, 10.309], [9.475, 1.37, 5.57], [5.433, 10.312, 6.551], [3.007, 3.968, 9.413], [9.834, 8.64, 9.842], [8.28, 8.788, 16.757], [9.619, 8.668, 8.244], [2.504, 10.096, 6.812], [2.319, 4.42, 5.557], [2.261, 8.677, 6.01], [0.765, 8.012, 5.95], [6.935, 7.062, 9.897], [1.303, 0.606, 6.439], [10.314, 9.224, 5.339], [8.322, 8.194, 12.059], [5.412, 8.695, 6.233], [7.575, 3.194, 5.48], [1.074, 3.393, 13.587], [6.952, 8.33, 12.934], [4.144, 3.398, 10.418], [6.118, 6.262, 11.051], [8.822, 1.453, 10.761], [10.139, 4.15, 9.788], [4.936, 7.294, 6.976], [3.08, 6.381, 10.987], [0.614, 3.049, 10.478], [6.409, 2.52, 7.783], [6.594, 1.3, 8.844], [6.242, 6.45, 7.423], [1.858, 2.838, 9.452], [8.523, 5.543, 8.402], [9.472, 9.116, 11.334], [10.264, 0.127, 6.223], [8.116, 1.284, 9.311], [8.276, 2.631, 11.661], [7.607, 8.2, 14.408], [4.611, 6.13, 10.502], [5.915, 7.251, 12.354], [9.132, 2.937, 5.887], [0.816, 5.0, 5.811], [6.099, 10.469, 8.034], [0.208, 9.178, 12.361], [6.217, 2.586, 6.158], [9.75, 4.507, 8.276], [4.151, 5.563, 17.105], [9.269, 3.171, 7.491], [0.504, 5.069, 7.409], [4.152, 6.164, 6.099], [0.719, 6.55, 5.246], [2.544, 7.865, 10.436], [3.755, 4.588, 6.33], [3.005, 6.443, 12.574], [2.544, 9.824, 8.404], [3.454, 4.271, 7.893], [6.809, 3.282, 14.94], [7.463, 6.754, 8.416], [3.808, 1.104, 11.996], [5.788, 2.789, 12.379], [3.888, 0.28, 6.41], [4.923, 3.544, 5.831], [3.38, 8.737, 9.294], [9.679, 10.195, 7.686], [1.575, 3.983, 18.292], [2.696, 2.469, 20.801], [10.47, 2.461, 20.996], [4.1, 7.711, 21.292], [2.728, 0.712, 22.752], [7.98, 0.713, 22.753], [0.156, 0.861, 17.541], [5.998, 9.667, 13.041], [10.464, 5.958, 21.001], [7.974, 4.212, 22.767], [6.603, 3.726, 17.711], [3.999, 0.586, 19.115], [4.512, 5.431, 14.705], [1.483, 0.902, 19.087], [9.347, 4.208, 21.292], [2.724, 4.21, 22.762], [0.29, 0.706, 22.811], [1.75, 1.964, 13.965], [2.688, 5.955, 20.804], [7.034, 0.955, 17.872], [7.938, 5.955, 20.806], [5.235, 3.858, 16.269], [7.947, 2.471, 20.806], [10.471, 9.456, 20.993], [3.341, 7.722, 19.042], [9.209, 5.909, 16.675], [1.438, 2.46, 22.384], [7.977, 7.709, 22.757], [0.172, 8.176, 15.38], [5.536, 7.715, 22.821], [10.262, 4.576, 17.596], [2.48, 9.559, 18.728], [1.786, 1.831, 16.76], [9.22, 4.148, 19.172], [4.1, 4.212, 21.291], [6.689, 2.464, 22.389], [5.217, 9.46, 21.0], [9.188, 0.724, 19.052], [5.367, 0.322, 15.405], [4.287, 2.251, 17.114], [9.146, 7.967, 19.087], [3.895, 4.126, 19.233], [3.299, 7.602, 15.562], [0.286, 7.709, 22.816], [3.095, 1.36, 15.228], [5.54, 0.712, 22.814], [9.352, 7.707, 21.289], [5.533, 4.212, 22.82], [7.846, 9.498, 18.662], [4.106, 0.714, 21.288], [2.725, 7.708, 22.759], [6.684, 5.961, 22.392], [5.221, 2.464, 20.999], [8.658, 2.276, 15.066], [5.214, 5.963, 21.005], [10.027, 7.637, 17.231], [2.695, 9.459, 20.803], [2.819, 2.42, 18.621], [7.872, 2.628, 18.66], [9.307, 2.712, 17.061], [1.437, 9.456, 22.384], [9.992, 0.69, 15.632], [7.947, 9.459, 20.804], [5.225, 0.214, 17.399], [0.283, 4.207, 22.818], [9.357, 0.708, 21.286], [6.687, 9.46, 22.386], [3.291, 9.954, 16.858], [0.97, 6.349, 17.932], [1.433, 5.956, 22.388], [5.935, 7.24, 16.137], [2.799, 5.779, 18.663], [4.376, 2.799, 14.657], [8.668, 0.016, 11.475], [10.036, 3.316, 14.199], [5.68, 2.916, 13.885], [1.93, 4.592, 14.208], [3.1, 5.49, 13.816], [6.385, 0.097, 14.275], [2.906, 9.979, 14.323], [0.997, 3.526, 11.963], [3.714, 9.483, 12.314], [6.882, 4.949, 11.427], [7.204, 7.976, 15.878], [0.702, 9.396, 17.743], [7.1, 3.537, 11.772], [9.644, 9.475, 14.298], [5.982, 9.13, 18.296], [3.081, 9.063, 15.568], [7.822, 0.661, 14.262]]}, "structure_after_r2SCAN": {"cell_angstrom": [10.5, 10.5, 28.0], "elements": "O Si O O Si O O O O O O O Si Si O O Si Si O O Si O O O O O O Si Si O Si Si O Si Si Si O Si O O O Si Si O O O O O Si Si O O Si Si O O O O O O Si O O O O Si O O O O Si O O O O Hf O O Hf O O O O O O O Hf O O O O O O Hf O O O O Hf O O O Hf Hf O O Hf Hf O O O O O O O O Hf O Hf O Hf Hf O Hf O Hf O Hf O Hf Hf O Hf O O Hf O Hf Hf O O Hf O Hf O O O Be O Be Be O O Ce O Be O Be Ce O Be O", "tags": "111010100010011100000100100111111011000101011111000100100001010010110010122222112211112221212122112212111122211111121222122221212111212122211211111111111111111111", "positions_angstrom": [[2.309, 5.281, 10.092], [4.526, 6.663, 15.81], [10.41, 1.605, 10.52], [10.174, 3.996, 5.179], [4.763, 2.162, 11.238], [6.128, 1.006, 5.656], [5.701, 1.437, 10.161], [4.032, 7.667, 8.28], [0.287, 7.834, 7.494], [8.171, 8.088, 7.844], [4.375, 9.477, 10.326], [9.475, 1.37, 5.57], [5.433, 10.312, 6.551], [2.994, 3.97, 9.407], [9.836, 8.623, 9.844], [8.265, 8.836, 16.76], [9.619, 8.668, 8.244], [2.504, 10.096, 6.812], [2.319, 4.42, 5.557], [2.261, 8.677, 6.01], [0.765, 8.012, 5.95], [6.934, 7.071, 9.898], [1.303, 0.606, 6.439], [10.314, 9.224, 5.339], [8.339, 8.196, 12.081], [5.412, 8.695, 6.233], [7.575, 3.194, 5.48], [1.065, 3.425, 13.574], [6.96, 8.313, 12.944], [4.114, 3.402, 10.437], [6.128, 6.249, 11.044], [8.823, 1.444, 10.772], [10.131, 4.15, 9.791], [4.936, 7.294, 6.976], [3.073, 6.392, 10.976], [0.607, 3.053, 10.476], [6.409, 2.52, 7.783], [6.594, 1.3, 8.844], [6.242, 6.45, 7.423], [1.844, 2.842, 9.441], [8.523, 5.543, 8.402], [9.487, 9.103, 11.334], [10.264, 0.127, 6.223], [8.11, 1.282, 9.328], [8.272, 2.607, 11.692], [7.603, 8.208, 14.422], [4.61, 6.154, 10.513], [5.96, 7.201, 12.378], [9.132, 2.937, 5.887], [0.816, 5.0, 5.811], [6.099, 10.469, 8.034], [0.226, 9.174, 12.36], [6.217, 2.586, 6.158], [9.75, 4.507, 8.276], [4.107, 5.623, 17.065], [9.269, 3.171, 7.491], [0.504, 5.069, 7.409], [4.152, 6.164, 6.099], [0.719, 6.55, 5.246], [2.53, 7.871, 10.417], [3.755, 4.588, 6.33], [2.991, 6.481, 12.565], [2.544, 9.824, 8.404], [3.454, 4.271, 7.893], [6.8, 3.308, 14.922], [7.463, 6.754, 8.416], [3.813, 1.092, 11.994], [5.777, 2.788, 12.376], [3.888, 0.28, 6.41], [4.923, 3.544, 5.831], [3.374, 8.732, 9.286], [9.679, 10.195, 7.686], [1.558, 4.068, 18.255], [2.653, 2.558, 20.781], [10.428, 2.55, 20.975], [4.058, 7.799, 21.271], [2.686, 0.801, 22.732], [7.937, 0.802, 22.732], [0.139, 0.934, 17.532], [5.981, 9.638, 13.05], [10.421, 6.046, 20.98], [7.931, 4.3, 22.746], [6.579, 3.782, 17.694], [3.977, 0.672, 19.088], [4.51, 5.482, 14.668], [1.459, 0.988, 19.065], [9.304, 4.297, 21.271], [2.681, 4.298, 22.741], [0.247, 0.795, 22.79], [1.74, 1.996, 13.95], [2.645, 6.044, 20.784], [7.011, 1.026, 17.85], [7.895, 6.044, 20.785], [5.229, 3.925, 16.249], [7.904, 2.56, 20.785], [10.428, 9.544, 20.972], [3.319, 7.807, 19.016], [9.212, 5.997, 16.648], [1.395, 2.549, 22.363], [7.934, 7.797, 22.736], [0.186, 8.27, 15.399], [5.493, 7.804, 22.801], [10.244, 4.644, 17.564], [2.46, 9.641, 18.713], [1.764, 1.908, 16.74], [9.202, 4.223, 19.14], [4.057, 4.301, 21.27], [6.646, 2.552, 22.368], [5.174, 9.549, 20.979], [9.158, 0.806, 19.032], [5.338, 0.37, 15.377], [4.27, 2.325, 17.086], [9.123, 8.052, 19.086], [3.865, 4.209, 19.211], [3.369, 7.693, 15.481], [0.243, 7.798, 22.796], [3.088, 1.427, 15.226], [5.497, 0.801, 22.793], [9.309, 7.795, 21.268], [5.49, 4.3, 22.799], [7.81, 9.579, 18.65], [4.063, 0.802, 21.267], [2.682, 7.797, 22.738], [6.641, 6.05, 22.371], [5.178, 2.553, 20.978], [8.645, 2.301, 15.052], [5.171, 6.052, 20.984], [10.016, 7.713, 17.258], [2.652, 9.548, 20.782], [2.798, 2.51, 18.599], [7.86, 2.704, 18.644], [9.28, 2.771, 17.034], [1.394, 9.545, 22.363], [9.963, 0.718, 15.622], [7.904, 9.548, 20.783], [5.207, 0.297, 17.385], [0.24, 4.296, 22.797], [9.314, 0.797, 21.265], [6.644, 9.549, 22.365], [3.266, 10.032, 16.826], [0.932, 6.426, 17.97], [1.39, 6.044, 22.367], [5.971, 7.211, 16.155], [2.777, 5.861, 18.648], [4.352, 2.862, 14.633], [8.681, 0.001, 11.476], [10.026, 3.342, 14.186], [5.669, 2.942, 13.884], [1.918, 4.63, 14.193], [3.093, 5.524, 13.806], [6.37, 0.101, 14.272], [2.91, 10.044, 14.286], [1.006, 3.543, 11.951], [3.695, 9.489, 12.32], [6.881, 4.915, 11.368], [7.227, 7.975, 15.899], [0.686, 9.472, 17.742], [7.092, 3.513, 11.763], [9.625, 9.494, 14.282], [5.949, 9.208, 18.268], [3.108, 9.143, 15.543], [7.8, 0.675, 14.265]]}, "run_times": ["melt and quench of 2 cells with the learned potential PET-MAD, 64 runs (162 atoms): 1,854 to 4,591 s each on 4 vCPUs (AMD EPYC, Intel Xeon).", "r²SCAN relaxation, 128 runs (162 atoms): 320 to 6,192 s each on 16 vCPUs (AMD EPYC, Intel Xeon).", "HSE06 single point, 4 runs (162 atoms): 455 to 1,738 s each on 16 vCPUs (AMD EPYC, Intel Xeon)."]}